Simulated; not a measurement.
{"formula": "Sr4AsI5", "space_group": "C2/m", "property": "effective masses", "method": {"name": "r²SCAN+rVV10 without spin–orbit coupling or phonons, as the bare bands' conductivity masses, averaged over each edge's carriers at 300 K", "program": "The DFT code and BoltzTraP2 26.3.1", "known_error": "In our tests against HSE06 with spin–orbit coupling, r²SCAN's mean masses were 8% off for the electrons of 12 semiconductors and 13% off for the holes of nine, which were mostly too light."}, "notes": ["A carrier's mass is the harmonic mean over directions.", "The distance to the next band is the least at one k-point, among the states within 0.1 eV of the edge.", "Spin–orbit coupling on its heavy atoms can change the masses markedly.", "Coordinates of k are in the reciprocal axes of the conventional cell.", "The remaining notes are on the crystal's structure and ground state.", "The gap of a halide in r²SCAN+rVV10 is typically 25 to 35% too narrow, by our tests."], "structure": {"cell": {"a": 20.188, "b": 4.631, "c": 9.093, "beta": 104.93}, "sites": [["Sr", "4i", 0.1575, 0, 0.0935], ["Sr", "4i", 0.4973, 0, 0.7695], ["As", "2a", 0, 0, 0], ["I", "2c", 0, 0, 0.5], ["I", "4i", 0.3308, 0, 0.1638], ["I", "4i", 0.329, 0, 0.6499]], "relaxed_in": "r²SCAN+rVV10", "starting_structure": "a calculated one from the Alexandria database"}, "values": {"electron_mass_mₑ": 0.53, "electron_masses_by_direction_mₑ": {"along b": 0.43, "at 11° from c": 0.53, "at 11° from the normal to the bc plane": 0.72}, "electron_density_of_states_mass_mₑ": 1.1, "effective_density_of_conduction_states_at_300_K_per_cm3": 3e+19, "conduction_bottom_at": "zone-boundary point k = (1, 0, 0)", "distance_to_the_next_conduction_band_eV": 0.37, "hole_mass_mₑ": 1.2, "hole_masses_by_direction_mₑ": {"along b": 0.45, "along c": 3.5, "normal to the bc plane": 50}, "hole_density_of_states_mass_mₑ": 2.1, "effective_density_of_valence_states_at_300_K_per_cm3": 7.9e+19, "valence_top_at": "Γ", "distance_to_the_next_valence_band_eV": 0.16}, "ground_state": {"method": "r²SCAN+rVV10", "program": "dft", "energy_above_hull_meV_per_atom": 11, "magnetic_order": "none"}, "run_times": {"this_property": ["r²SCAN+rVV10 single point with band energies, 6 runs (10 atoms, 24 k-points): from 12 s (bands at 40 k-points) to 37 s (bands at 320 k-points) on 16 vCPUs, summing to 2.4 min.", "BoltzTraP2, band interpolation and Boltzmann transport (10 atoms, 5 bands, 649 irreducible k-points): 18 s on 4 vCPUs (Intel Xeon).", "Together these used 39 vCPU-minutes."]}}